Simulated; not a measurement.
{"formula": "VAu2Zn", "space_group": "P4/mmm", "property": "altermagnetism and spin splitting", "method": {"name": "r²SCAN", "program": "dft", "known_error": "Its classing of a given order agreed with a second analysis for all 137 antiferromagnets in our tests, so it is as sure as the calculated order and structure."}, "notes": ["In the calculated order, spins are opposed in all of the V–V pairs at 2.97 Å and in none at 4.20 Å. The real crystal's pattern can be another.", "The values leave out spin–orbit coupling.", "The remaining notes are on the crystal's structure and ground state.", "r²SCAN can give a metal moments that are too large, or that the real one lacks, and can choose the wrong order."], "structure": {"cell": {"a": 2.97, "c": 7.209}, "sites": [["V", "1a", 0, 0, 0], ["Au", "2h", 0.5, 0.5, 0.2583], ["Zn", "1b", 0, 0, 0.5]], "relaxed_in": "r²SCAN", "starting_structure": "a calculated one from the Alexandria database"}, "values": {"is_altermagnet": false, "largest_spin_moment_within_a_sphere_μB": 2.18}, "ground_state": {"method": "r²SCAN", "program": "dft", "energy_above_hull_meV_per_atom": 0, "magnetic_order": "antiferromagnetic"}, "notes_on_the_results": {"notes": ["It isn't an altermagnet, since a translation takes one spin's atoms to the other's, which makes the two spins' bands the same at every k-point. None of the orders that were searched is one."]}}